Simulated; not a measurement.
{"formula": "Fr2H2Se", "space_group": "C2/c", "property": "spin–orbit splittings at the band edges", "method": {"name": "r²SCAN with spin–orbit coupling", "program": "dft", "known_error": "In our tests on 11 semiconductors with no atom heavier than tellurium, r²SCAN's split-off energies were typically 5% under the measured ones (in Carrier and Wei, arXiv:cond-mat/0403409), while its gaps are usually too narrow, and its spin splittings have had only one test against measurement (Sakano et al., arXiv:1205.3005)."}, "notes": ["The bands, and so the gap, were made self-consistent with spin–orbit coupling, with no atom moved.", "The crystal has an inversion, which with time reversal keeps every level twofold, so no band's spins are split.", "Coordinates of k are in the reciprocal axes of the conventional cell.", "The remaining notes are on the crystal's structure and ground state.", "Nearly all the compounds of Fr from which the hull is built are copies of like elements' compounds, so a missing competing phase is likelier than usual.", "The gap in r²SCAN+rVV10 is typically 20 to 30% too narrow, by our tests."], "values": {"r²SCAN_gap_without_the_coupling_eV": 2.77, "r²SCAN_gap_with_the_coupling_eV": 2.76, "valence_top_at": "zone-boundary point k = (0.5, 0.5, −0.5)", "conduction_bottom_at": "near k = (0.22, 0.22, 0.21)", "valence_spin_splitting_meV": 0, "valence_spin_splitting_coefficient_α_eV_Å": 0, "conduction_spin_splitting_meV": 0, "conduction_spin_splitting_coefficient_α_eV_Å": 0}, "structure": {"cell": {"a": 10.511, "b": 5.973, "c": 10.419, "beta": 110.67}, "sites": [["Fr", "8f", 0.126, 0.2376, 0.1263], ["H", "8f", 0.225, 0.2945, 0.4816], ["Se", "4e", 0, 0.7317, 0.25]], "relaxed_in": "r²SCAN+rVV10", "starting_structure": "a guess, made by putting other elements into another crystal's structure, with its cell estimated from like compounds, by learned potentials and a fit to DFT's volumes"}, "ground_state": {"method": "r²SCAN+rVV10", "program": "dft", "energy_above_hull_meV_per_atom": 0, "magnetic_order": "none"}, "notes_on_the_results": {"notes": ["Without the coupling, neither edge is a threefold level that lies clear of the other bands, so no split-off energy is given."]}, "run_times": {"this_property": ["r²SCAN single point, 2 runs (10 atoms): 15 s (32 k-points) and 36 s (147 k-points) on 4 vCPUs (Intel Xeon).", "r²SCAN single point with band energies (10 atoms, 32 k-points, bands at 79 k-points): 10 s on 16 vCPUs (Intel Xeon).", "r²SCAN single point with band energies (10 atoms, 32 k-points, bands at 23 k-points): 15 s on 4 vCPUs (Intel Xeon).", "r²SCAN+SOC single point with band energies (10 atoms, 32 k-points, with a search for the band edges over many further k-points): 7.5 min on 16 vCPUs (Intel Xeon).", "Together these used 2.1 vCPU-hours."]}}